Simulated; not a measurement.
{"formula": "WMo2Te4Se2", "space_group": "P3m1", "property": "refractive index and optical absorption", "method": {"name": "r²SCAN+rVV10 by independent particles, moved to HSE06's gap, without excitons, local fields, phonons or spin–orbit coupling", "program": "dft", "known_error": "In our test on PbTe, whose gap spin–orbit coupling nearly closes, this method falsely made it a solar cell of 28% efficiency."}, "notes": ["Local fields would lower the index and the absorption most for light polarised perpendicular to its layers. In our tests on four layered semiconductors, that index less the one within the layers was 0.2 to 0.6 too high, so a large birefringence may be half the real one, and a small one many times too small or of the wrong sign. If p, d or f levels of W and Te form a band edge, spin–orbit coupling mixes them, which can brighten a weak or forbidden transition, though not one that parity forbids, and can shrink the spread between polarisations.", "The remaining notes are on the crystal's structure and ground state.", "With spin–orbit coupling a gap in r²SCAN+rVV10 is usually too narrow, so it needn't be nearer the real one than the gap without."], "caution": "Some of these results are doubtful; see the notes after them.", "structure": {"cell": {"a": 3.457, "c": 21.42}, "sites": [["W", "1a", 0, 0, 0], ["Mo", "1b", "1/3", "2/3", 0.3167], ["Mo", "1b", "1/3", "2/3", 0.6646], ["Te", "1a", 0, 0, 0.5794], ["Te", "1a", 0, 0, 0.7499], ["Te", "1b", "1/3", "2/3", 0.0855], ["Te", "1b", "1/3", "2/3", 0.9144], ["Se", "1a", 0, 0, 0.2415], ["Se", "1a", 0, 0, 0.3919]], "relaxed_in": "r²SCAN+rVV10", "starting_structure": "a calculated one from the Alexandria database"}, "values": {"refractive_index_at_long_wavelengths": 3.79, "electronic_permittivity": 14.3, "refractive_index_at_589_nm": 4.39, "refractive_index_at_589_nm_by_polarisation": {"across c": 4.76, "along c": 3.74}, "birefringence_at_long_wavelengths": 0.84, "birefringence_at_589_nm": 1.012, "abbe_number": null, "onset_of_direct_absorption_at_1_per_μm_eV": 1.36, "onset_above_band_gap_eV": 0.88, "onset_of_direct_absorption_at_10_per_μm_eV": 1.67, "direct_absorption_at_589_nm_per_μm": 37, "efficiency_of_an_ideal_solar_cell_0.5_μm_thick_by_direct_absorption_percent": 6.7}, "ground_state": {"method": "r²SCAN+rVV10", "program": "dft", "energy_above_hull_meV_per_atom": 65, "magnetic_order": "none"}, "notes_on_the_results": {"notes": ["Spin–orbit coupling takes much of HSE06's gap, so this spectrum, which lacks it, may be far from the real one.", "Every transition is moved up by 0.21 eV, which makes the least direct gap 0.48 eV, as in HSE06. That is also its band gap.", "The transition across r²SCAN+rVV10's least direct gap, at H, is forbidden or nearly so: its Kane energy 2|p|²/m is under 0.01 eV. The first transition at that point whose mean Kane energy is 1 eV or more lies 0.90 eV higher.", "Direct absorption that is under 1 per μm, but can still matter in a thick piece, begins at the least direct gap of 0.48 eV.", "Some polarisation reaches 1 per μm at 1.36 eV, and at 1.72 eV all of them do, a spread of 0.36 eV. By axis, it is first reached at 1.36 eV across c and 1.72 eV along c.", "Up to 7 eV, the mean ε₂, smoothed by 0.1 eV, has peaks of 15 at 2.7 eV and 17 at 4.4 eV.", "Light of 589 nm lies above the direct gap, so the index there is the real part of a complex one, which we haven't tested and which can change fast with the wavelength. The mean index doesn't rise from 656 nm to 486, where it is 4.63 and 4.11, so it has no Abbe number.", "Sunlight (AM1.5G) offers 66.8 mA/cm² above the band gap of 0.48 eV, of which a film 500 nm thick on a mirror, with no reflection at its front, absorbs 35.5. With only the radiative loss of a perfect absorber with that gap, a film's efficiency would be 6.7%.", "Spin–orbit coupling, which is left out, narrows the least direct gap by 0.33 eV, and may move the onsets by as much. A solar cell's efficiency could be far from this one.", "Spin–orbit coupling may invert these bands, which would make this spectrum's edge false.", "The onsets share the error of HSE06's gap. In our tests on 27 semiconductors to which it gave under 1 eV, HSE06 missed the measured gap by 0.2 eV on average.", "The remaining notes are on the crystal's structure and ground state.", "Another structure of this formula, one from the Materials Project in space group P3m1 too but with its atoms arranged differently, lies 24 meV per atom below the crystal.", "In r²SCAN+rVV10, a gap as narrow as this crystal's is often half the real one, or less."]}, "run_times": {"this_property": ["HSE06 single point with band energies, 2 runs (9 atoms, 144 k-points, bands at 3 k-points): 60 to 81 s each on 16 vCPUs (AMD EPYC).", "HSE06 single point (9 atoms, 144 k-points): 34 s on 16 vCPUs (AMD EPYC).", "r²SCAN+rVV10 single point with independent-particle optics, 2 runs (9 atoms, 200 k-points): 50 s (1 k-point for the optics, 27 empty bands) and 21 min (56 empty bands, k·p interpolation between the k-points) on 4 vCPUs (Intel Xeon).", "Together these used 2.2 vCPU-hours."]}}